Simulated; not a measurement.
{"formula": "La7Bi2SbN2", "space_group": "I4/mmm", "property": "Bader charges", "method": {"name": "r²SCAN+rVV10, with Bader's analysis of the density", "program": "our DFT code", "known_error": "In our tests on over 100 crystals, our DFT code's and VASP's mean charges of an element differed by 0.01 e in the median, and by about 0.3 e at most, in perchlorates, where our DFT code's match a calculation with all the electrons."}, "notes": ["Sites are numbered by element in the order of the structure's list, and are given only where an element's atoms differ by 0.05 e or more.", "A Bader charge is not an oxidation state: in a salt it's usually smaller, and in an alloy it also counts how the atoms share the space.", "Our own script averages the atoms' charges, and gives any maximum of the density on a bond between two like atoms of a non-metal or metalloid to those atoms.", "Electrons between the atoms, as in an electride, count as an atom's unless the density has a maximum there.", "The values leave out spin–orbit coupling."], "structure": {"cell": {"a": 5.027, "c": 26.842}, "sites": [["La", "2a", 0, 0, 0], ["La", "4e", 0, 0, 0.191], ["La", "8g", 0, 0.5, 0.0885], ["Bi", "4e", 0, 0, 0.3185], ["Sb", "2b", 0, 0, 0.5], ["N", "4e", 0, 0, 0.1013]], "relaxed_in": "r²SCAN+rVV10", "starting_structure": "a calculated one from the Alexandria database"}, "values": {"mean_charges_e": {"La": 1.28, "Bi": -1.75, "Sb": -1.87, "N": -1.81}, "charges_of_unlike_sites_e": {"La1": 0.94, "La2": 1.54, "La3": 1.24}, "mean_basin_volumes_Å3": {"La": 24.4, "Bi": 50.1, "Sb": 39.2, "N": 14.3}}, "ground_state": {"method": "r²SCAN+rVV10", "program": "our DFT code", "energy_above_hull_meV_per_atom": 36, "magnetic_order": "none"}, "run_times": {"this_property": ["Our DFT code, r²SCAN+rVV10 single point with Bader charges (12 atoms, 256 k-points): 52 s on 4 vCPUs (AMD EPYC)."]}}